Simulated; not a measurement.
{"subject": "BP with Te on 3.12% of the P sites (1.3×10²¹ cm⁻³)", "series": ["Dopants on 3.12% of the P sites of BP (1.3×10²¹ cm⁻³)", "Te on P in BP"], "host": {"name": "BP", "space_group": "F-43m", "conventional_vectors_ang": {"a": [4.536, 0.0, 0.0], "b": [0.0, 4.536, 0.0], "c": [0.0, 0.0, 4.536]}, "about": "Its lattice was relaxed beforehand in our DFT code, with r²SCAN.", "conduction_edge_at": "0.82 of the way from Γ to X", "valence_edge_at": "Γ"}, "cell": {"about": "One neutral dopant in a periodic cell with the undoped lattice, so the dopants form an ordered array, all of them substitutional, with no pairs, clusters or compensating defects. It doesn't show whether so much can be dissolved, or how much of it would be active in a real sample. In particular, one neutral dopant can't form a negative DX centre by taking another's electron.", "formula": "B32P31Te", "nearest_dopants_apart_ang": 9.1, "vectors_ang": [[9.072, 0.0, 0.0], [0.0, 9.072, 0.0], [0.0, 0.0, 9.072]]}, "structure": {"method": "r²SCAN in VASP 6.6.1 (our patched build), on a k-mesh of 3×3×3, through Γ, with our own optimiser. PBEsol first relaxed 6 starts with no symmetry in a cell of 64 atoms: the dopant on its site, with its neighbours moved out or in, with a bond broken in either of two ways, and shaken. r²SCAN then relaxed the lowest few there, each with the symmetry that it nearly had, and the best once more with no symmetry and a bond stretched. A form with less symmetry is taken only if it's lower by about 0.03 eV. In r²SCAN, a dopant whose valence differs from the replaced atom's began with a moment, and unless one is given lost it, or was lower without it. A hybrid's own relaxation, which wasn't run, might trap a carrier that this leaves free.", "site": "P site, beside 4 B", "point_group": "-43m", "keeps_the_site's_symmetry": true, "dopant's_move_ang": 0.0, "bonds_ang": ["B 2.173", "B 2.173", "B 2.173", "B 2.173"], "the_replaced_atom's_bonds_ang": ["B 1.964", "B 1.964", "B 1.964", "B 1.964"], "atoms_near_the_dopant_ang": ["Te 0.000 0.000 0.000", "B 1.255 -1.255 1.255", "B 1.255 1.255 -1.255", "B -1.255 -1.255 -1.255", "B -1.255 1.255 1.255", "P -0.001 2.301 2.301", "P 0.001 2.301 -2.301", "P 0.001 -2.301 2.301", "P -0.001 -2.301 -2.301", "P 2.301 -0.001 2.301", "P 2.301 0.001 -2.301", "P 2.301 2.301 -0.001", "P 2.301 -2.301 0.001", "P -2.301 0.001 2.301", "P -2.301 -0.001 -2.301", "P -2.301 2.301 0.001", "P -2.301 -2.301 -0.001", "B 1.132 -1.132 -3.405", "B 1.132 1.132 3.406", "B 1.132 3.406 1.132", "B 1.132 -3.405 -1.132", "B 3.405 -1.132 -1.132", "B 3.405 1.132 1.132", "B -3.405 -1.132 1.132", "B -3.405 1.132 -1.132", "B -1.132 -1.132 3.406", "B -1.132 1.132 -3.405", "B -1.132 3.406 -1.132", "B -1.132 -3.405 1.132"]}, "lattice_strain": {"method": "r²SCAN in VASP 6.6.1 (our patched build): the doped cell's stress, less the undoped cell's and corrected for the plane waves' cutoff and the forces left on its atoms, over the host's stiffness. This is the strain that would free the cell, to first order, averaged over the dopant's orientations. It includes the free carriers' own effect. The bands below are at the undoped lattice, and the gap's further change is the undoped host's under this strain, in r²SCAN.", "known_error": "Against measured lattices, for 17 dopants in Si, Ge, diamond, GaAs, GaSb and two oxides, the median error in the strain over the dopants' density was 0.25 Å³, or 9%, with every sign right, which passed our check. In those oxides, Nb's in SrTiO₃ was 1% too large, and Sn's in In₂O₃ 37% too small. It has no layered host.", "mean_linear_strain_percent": 0.482, "linear_strain_over_the_dopants'_density_ang3": 3.6, "gap's_further_change_eV": 0.02}, "bands": {"method": "Each method is a self-consistent run in VASP 6.6.1 (our patched build) on the structure above, with a Gaussian smearing of 0.08 eV and no spin–orbit coupling. Our own script unfolds its orbitals by projecting them on the host's Bloch states. A doped cell's band edge is where most of the weight of the host's edge state has gone, so the dopant's own states may lie in the gap beyond it. Where the dopant splits degenerate states, an edge or valley is the mean of those that fold onto one k-point of the cell. Changes are from the same cell with no dopant, and an edge's own shift is against the mean potential at the cores of the host's atoms beyond the dopant's neighbours. A share on an atom is that of the weight within all the atoms' spheres. Carriers count as free where over half of their orbital (or 35%, if that gives a whole number of them) lies on the host's few states nearest the edge, or nearly all on its nearest dozen, and the edge itself holds some. Two filled orbitals that share one such state evenly count as one. The plane waves reach 330 eV, with the PAW files B_GW, P_GW and Te_GW. The undoped host's Fermi surface for that many carriers comes from fine k-meshes of its primitive cell, in the same method, at 0 K, and gives the rigid bands' values. The unfolded band's shift and slope at 4 pairs of k-points then give the values with the dopant, and those with the same carriers in a uniform background in its place. Those points lie away from the array's Bragg planes, on HSE06's surface for the nearest of 0.5, 1, 2 or 3 carriers in the cell. An ordered array also slows an orbital just by mixing in the host's states that it folds nearby, as a random alloy wouldn't. So the slope is divided by that which the same mixture of up to 14 of the nearest would have in the rigid bands. The Fermi level and the edges keep the array's repulsion between those states, except among nearly level ones, whose mean is taken. The optical mass is ne²/ε₀ωp², with ωp unscreened, so a measured plasma edge lies lower by about √ε∞. It has no enhancement by phonons. None of these functionals has the carriers' dynamical screening, which narrows a real doped crystal's gap, and only the hybrid has part of their exchange. The array folds host states near the conduction edge onto each other, and the dopant's self-consistent potential mixes them. The scattering potential is the root-mean-square matrix element between those that first become nearly level, about 0.04 eV from the edge and 0.69 Å⁻¹ apart, times the cell's volume. Where a second band is nearly level at the same wavevector, the mean includes the element with it too, which may be zero by symmetry. In the Born approximation the rate of scattering between them goes as its square. It isn't a mobility, and says nothing of scattering between other states. It's left out where the dopant mixes them strongly with further levels.", "known_error": "The masses missed our check against measured plasma energies: for 10 pairs of host and dopant, HSE06's median error was 32%, and the meta-GGAs' 19 to 34%. In HSE06, Mo in In₂O₃ got no mass, and counts as a miss. P in Ge was within 1%, Sn in In₂O₃ about 10% too light, C in GaAs 45% too heavy, and Nb in SrTiO₃ 65% too light. Two labs' masses for Al in ZnO themselves differ by a factor of 1.8. The rise of the absorption edge, or of the Fermi level over the valence edge, missed our check: for 10 donors in oxides and GaN, HSE06's was always above the measured one, by a median of 0.24 eV, or 82%, and the meta-GGAs' by 0.23 to 0.29 eV. It had the right order in 39 of the 41 pairs of one lab's samples that differ by over 0.05 eV. The gap's narrowing by carriers missed our check: for Si in β-Ga₂O₃ and Zn in GaAs, HSE06 gave only about 12% of that inferred from measurements, and the meta-GGAs about 5%. In our tests on F in ZnO and Al in Si, a cutoff of 620 eV with finer grids moved the meta-GGAs' change of gap, Fermi level and mass by at most 1%. For Al in 54 atoms of Si, a finer k-mesh moved HSE06's by 3%, 1% and under 1%. The array's shape matters. For 147 dopants in two shapes of cell, scaled to one concentration, r²SCAN's change of gap differed by a median of 0.012 eV (28% of it), and for one in ten by over 0.04 eV, or more than its own size. Between two shapes of cell, for 120 donors and acceptors in r²SCAN, the dopant's effect on the Fermi level differed by a median of 0.006 eV (2% of its depth), and for one in ten by over 0.04 eV (9%). Its effect on the mass differed by under 4% of the mass for nine in ten.", "HSE06, a screened hybrid": {"k_mesh": "2×2×2, shifted off Γ", "spin": "It was run without spin.", "outcome": "Each dopant gives 1 free electron to the host's conduction band, or 1.3×10²¹ cm⁻³.", "undoped_gap_eV": 1.961, "gap_change_eV": -0.079, "conduction_edge": {"shift_eV": -0.121, "weight_kept_percent": 99, "on_the_dopant_percent": 5.6}, "valence_edge": {"shift_eV": -0.042, "weight_kept_percent": 99, "on_the_dopant_percent": 2.5}, "free_electrons": {"with_the_dopant": {"fermi_level_above_the_conduction_edge_eV": 0.307, "fermi_level_above_the_valence_edge_eV": 2.189, "optical_mass_in_electron_masses": 0.409, "unscreened_plasma_energy_eV": 2.12}, "undoped_in_a_uniform_background": {"gap_change_eV": -0.033, "fermi_level_above_the_conduction_edge_eV": 0.312, "optical_mass_in_electron_masses": 0.406, "unscreened_plasma_energy_eV": 2.13}, "undoped_with_rigid_bands": {"fermi_level_above_the_conduction_edge_eV": 0.31, "optical_mass_in_electron_masses": 0.409, "unscreened_plasma_energy_eV": 2.13, "states_at_the_fermi_level_per_eV_cm3": 6.9e+21}}, "band_at_the_fermi_surface": {"slope_over_the_undoped_band's": 1.0, "at_each_pair_of_k_points": [0.99, 0.99, 1.0, 1.0], "with_only_the_seven_nearest_put_down_to_the_array": 1.0, "with_the_array's_own_slowing": 0.99, "weight_kept_percent": 97, "on_the_dopant_percent": 5.6, "mostly_in_its_shell": "d", "on_the_replaced_atom_when_undoped_percent": 1.9}, "scattering_potential_for_electrons_eV_ang3": 18.0}, "r²SCAN, a meta-GGA": {"k_mesh": "6×6×6, shifted off Γ", "spin": "It was run without spin.", "outcome": "Each dopant gives 1 free electron to the host's conduction band, or 1.3×10²¹ cm⁻³.", "undoped_gap_eV": 1.411, "gap_change_eV": -0.05, "conduction_edge": {"shift_eV": -0.098, "weight_kept_percent": 99, "on_the_dopant_percent": 5.4}, "valence_edge": {"shift_eV": -0.048, "weight_kept_percent": 99, "on_the_dopant_percent": 2.3}, "free_electrons": {"with_the_dopant": {"fermi_level_above_the_conduction_edge_eV": 0.301, "fermi_level_above_the_valence_edge_eV": 1.662, "optical_mass_in_electron_masses": 0.415, "unscreened_plasma_energy_eV": 2.11}, "undoped_in_a_uniform_background": {"gap_change_eV": -0.01, "fermi_level_above_the_conduction_edge_eV": 0.305, "optical_mass_in_electron_masses": 0.412, "unscreened_plasma_energy_eV": 2.12}, "undoped_with_rigid_bands": {"fermi_level_above_the_conduction_edge_eV": 0.304, "optical_mass_in_electron_masses": 0.412, "unscreened_plasma_energy_eV": 2.12, "states_at_the_fermi_level_per_eV_cm3": 6.9e+21}, "rigid_bands'_change_with_spin_orbit_coupling": {"fermi_level's_depth_eV": 0.0, "optical_mass_percent": 0}}, "band_at_the_fermi_surface": {"slope_over_the_undoped_band's": 0.99, "at_each_pair_of_k_points": [0.98, 0.99, 0.99, 1.0], "with_only_the_seven_nearest_put_down_to_the_array": 0.99, "with_the_array's_own_slowing": 0.99, "weight_kept_percent": 98, "on_the_dopant_percent": 5.3, "mostly_in_its_shell": "d", "on_the_replaced_atom_when_undoped_percent": 1.9}, "scattering_potential_for_electrons_eV_ang3": 14.0}, "TASK, a meta-GGA made for band gaps": {"k_mesh": "6×6×6, shifted off Γ", "spin": "It was run without spin.", "outcome": "Each dopant gives 1 free electron to the host's conduction band, or 1.3×10²¹ cm⁻³.", "undoped_gap_eV": 1.479, "gap_change_eV": -0.057, "conduction_edge": {"shift_eV": -0.103, "weight_kept_percent": 99, "on_the_dopant_percent": 4.8}, "valence_edge": {"shift_eV": -0.046, "weight_kept_percent": 99, "on_the_dopant_percent": 2.4}, "free_electrons": {"with_the_dopant": {"fermi_level_above_the_conduction_edge_eV": 0.316, "fermi_level_above_the_valence_edge_eV": 1.737, "optical_mass_in_electron_masses": 0.388, "unscreened_plasma_energy_eV": 2.18}, "undoped_in_a_uniform_background": {"gap_change_eV": -0.019, "fermi_level_above_the_conduction_edge_eV": 0.318, "optical_mass_in_electron_masses": 0.385, "unscreened_plasma_energy_eV": 2.19}, "undoped_with_rigid_bands": {"fermi_level_above_the_conduction_edge_eV": 0.318, "optical_mass_in_electron_masses": 0.385, "unscreened_plasma_energy_eV": 2.19, "states_at_the_fermi_level_per_eV_cm3": 6.4e+21}}, "band_at_the_fermi_surface": {"slope_over_the_undoped_band's": 0.99, "at_each_pair_of_k_points": [0.98, 0.99, 1.0, 1.0], "with_only_the_seven_nearest_put_down_to_the_array": 0.99, "with_the_array's_own_slowing": 0.99, "weight_kept_percent": 98, "on_the_dopant_percent": 4.8, "mostly_in_its_shell": "d", "on_the_replaced_atom_when_undoped_percent": 1.9}, "scattering_potential_for_electrons_eV_ang3": 9.0}, "LAK, a meta-GGA made for gaps and bonding": {"k_mesh": "6×6×6, shifted off Γ", "spin": "It was run without spin.", "outcome": "Each dopant gives 1 free electron to the host's conduction band, or 1.3×10²¹ cm⁻³.", "undoped_gap_eV": 1.767, "gap_change_eV": -0.062, "conduction_edge": {"shift_eV": -0.105, "weight_kept_percent": 99, "on_the_dopant_percent": 5.9}, "valence_edge": {"shift_eV": -0.042, "weight_kept_percent": 99, "on_the_dopant_percent": 2.4}, "free_electrons": {"with_the_dopant": {"fermi_level_above_the_conduction_edge_eV": 0.292, "fermi_level_above_the_valence_edge_eV": 1.997, "optical_mass_in_electron_masses": 0.418, "unscreened_plasma_energy_eV": 2.1}, "undoped_in_a_uniform_background": {"gap_change_eV": -0.011, "fermi_level_above_the_conduction_edge_eV": 0.297, "optical_mass_in_electron_masses": 0.414, "unscreened_plasma_energy_eV": 2.11}, "undoped_with_rigid_bands": {"fermi_level_above_the_conduction_edge_eV": 0.296, "optical_mass_in_electron_masses": 0.415, "unscreened_plasma_energy_eV": 2.11, "states_at_the_fermi_level_per_eV_cm3": 6.9e+21}}, "band_at_the_fermi_surface": {"slope_over_the_undoped_band's": 0.99, "at_each_pair_of_k_points": [0.98, 0.99, 0.99, 1.0], "with_only_the_seven_nearest_put_down_to_the_array": 0.99, "with_the_array's_own_slowing": 0.99, "weight_kept_percent": 97, "on_the_dopant_percent": 5.8, "mostly_in_its_shell": "d", "on_the_replaced_atom_when_undoped_percent": 2.0}, "scattering_potential_for_electrons_eV_ang3": 17.0}, "agreement": "The methods agree on the number of free carriers. At the undoped lattice the gap narrows in HSE06, r²SCAN, TASK and LAK. Against the rigid bands', the optical mass changes by no more than 8% in HSE06, r²SCAN, TASK and LAK."}, "run_times": ["PBEsol relaxation of a doped cell in VASP, 6 runs (64 atoms): 102 to 225 s each on 8 vCPUs (AMD EPYC, Intel Xeon).", "r²SCAN relaxation of a doped cell in VASP (64 atoms): 183 s on 16 vCPUs (Intel Xeon).", "r²SCAN relaxation of a doped cell in VASP (64 atoms): 454 s on 32 vCPUs (Intel Xeon).", "r²SCAN bands of the doped cell in VASP (64 atoms): 450 s on 16 vCPUs (Intel Xeon).", "r²SCAN stress of the doped cell in VASP (64 atoms): 472 s on 8 vCPUs (AMD EPYC).", "r²SCAN stress of the undoped cell in VASP (64 atoms): 683 s on 8 vCPUs (AMD EPYC).", "r²SCAN bands of the undoped cell in VASP (64 atoms): 313 s on 16 vCPUs (Intel Xeon).", "r²SCAN bands of the undoped cell with carriers in a uniform background in VASP (64 atoms): 262 s on 16 vCPUs (Intel Xeon).", "TASK bands of the doped cell in VASP (64 atoms): 289 s on 16 vCPUs (Intel Xeon).", "TASK bands of the undoped cell in VASP (64 atoms): 339 s on 16 vCPUs (AMD EPYC).", "TASK bands of the undoped cell with carriers in a uniform background in VASP (64 atoms): 187 s on 16 vCPUs (AMD EPYC).", "LAK bands of the doped cell in VASP (64 atoms): 494 s on 16 vCPUs (Intel Xeon).", "LAK bands of the undoped cell in VASP (64 atoms): 266 s on 16 vCPUs (Intel Xeon).", "LAK bands of the undoped cell with carriers in a uniform background in VASP (64 atoms): 209 s on 16 vCPUs (AMD EPYC).", "HSE06 bands of the doped cell in VASP (64 atoms): 817 s on 32 vCPUs (AMD EPYC).", "HSE06 bands of the undoped cell in VASP (64 atoms): 605 s on 32 vCPUs (Intel Xeon).", "HSE06 bands of the undoped cell with carriers in a uniform background in VASP (64 atoms): 784 s on 32 vCPUs (AMD EPYC)."]}